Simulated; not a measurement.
{"formula": "K3La3HfS8", "space_group": "R-3m", "property": "effective masses", "method": {"name": "r²SCAN+rVV10 without spin–orbit coupling or phonons, as the bare bands' conductivity masses, averaged over each edge's carriers at 300 K", "program": "The DFT code and BoltzTraP2 26.3.1", "known_error": "In our tests against HSE06 with spin–orbit coupling, r²SCAN's mean masses were 8% off for the electrons of 12 semiconductors and 13% off for the holes of nine, which were mostly too light."}, "notes": ["A carrier's mass is the harmonic mean over directions.", "The distance to the next band is the least at one k-point, among the states within 0.1 eV of the edge.", "Spin–orbit coupling splits a degenerate valence top, and can make the holes' density-of-states mass lighter.", "The remaining notes are on the crystal's structure and ground state.", "The gap in r²SCAN+rVV10 is typically 20 to 30% too narrow, by our tests."], "structure": {"cell": {"a": 8.288, "c": 22.039}, "sites": [["K", "9d", 0.5, 0, 0.5], ["La", "9e", 0.5, 0, 0], ["Hf", "3a", 0, 0, 0], ["S", "6c", 0, 0, 0.262], ["S", "18h", 0.1501, 0.8499, 0.0653]], "relaxed_in": "r²SCAN+rVV10", "starting_structure": "a calculated one from the Alexandria database"}, "values": {"electron_mass_mₑ": 0.73, "electron_masses_by_direction_mₑ": {"in the ab plane": 0.55, "along c": 2.1}, "electron_density_of_states_mass_mₑ": 0.8, "effective_density_of_conduction_states_at_300_K_per_cm3": 1.8e+19, "conduction_bottom_at": "Γ", "distance_to_the_next_conduction_band_eV": 0.4, "hole_mass_mₑ": 1.8, "hole_masses_by_direction_mₑ": {"in the ab plane": 1.4, "along c": 5.7}, "hole_density_of_states_mass_mₑ": 3.4, "effective_density_of_valence_states_at_300_K_per_cm3": 1.6e+20, "valence_top_at": "Γ", "distance_to_the_next_valence_band_eV": 0.0}, "ground_state": {"method": "r²SCAN+rVV10", "program": "dft", "energy_above_hull_meV_per_atom": 32, "magnetic_order": "none"}, "notes_on_the_results": {"notes": ["Two bands meet at the valence top, to within 5 meV."]}, "run_times": {"this_property": ["r²SCAN+rVV10 single point with band energies, 6 runs (15 atoms, 25 k-points): from 8 s (bands at 19 k-points) to 37 s (bands at 320 k-points) on 16 vCPUs (Intel Xeon), summing to 2.6 min.", "BoltzTraP2, band interpolation and Boltzmann transport (15 atoms, 9 bands, 457 irreducible k-points): 14 s on 4 vCPUs (Intel Xeon).", "Together these used 43 vCPU-minutes."]}}